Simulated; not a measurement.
{"formula": "BeAl2O4", "space_group": "Pnma", "property": "Bader charges", "method": {"name": "r²SCAN, with Bader's analysis of the density", "program": "our DFT code", "known_error": "In our tests on over 100 crystals, our DFT code's and VASP's mean charges of an element differed by 0.01 e in the median, and by about 0.3 e at most, in perchlorates, where our DFT code's match a calculation with all the electrons."}, "notes": ["A Bader charge is not an oxidation state: in a salt it's usually smaller, and in an alloy it also counts how the atoms share the space.", "Our own script averages the atoms' charges, and gives any maximum of the density on a bond between two like atoms of a non-metal or metalloid to those atoms.", "The remaining notes are on the crystal's structure and ground state.", "The gap in r²SCAN is typically 20 to 30% too narrow, by our tests."], "structure": {"cell": {"a": 9.403, "b": 5.473, "c": 4.422}, "sites": [["Be", "4c", 0.0925, 0.25, 0.4328], ["Al", "4a", 0, 0, 0], ["Al", "4c", 0.2726, 0.25, 0.9948], ["O", "4c", 0.0903, 0.25, 0.7868], ["O", "4c", 0.4333, 0.25, 0.2411], ["O", "8d", 0.1632, 0.0157, 0.2568]], "relaxed_in": "r²SCAN", "starting_structure": "a measured one from the Crystallography Open Database"}, "values": {"mean_charges_e": {"Be": 1.75, "Al": 2.59, "O": -1.73}, "mean_basin_volumes_Å3": {"Be": 1.3, "Al": 3.2, "O": 12.3}}, "ground_state": {"method": "r²SCAN", "program": "our DFT code", "energy_above_hull_meV_per_atom": 0, "magnetic_order": "none"}, "notes_on_the_results": {"notes": ["The remaining notes are on the crystal's structure and ground state.", "An estimate puts this formula's other structure higher. It rests on a stored DFT result in ABINIT's r²SCAN, shifted by a fit to the scale of our DFT code's r²SCAN. Only the shift depends on a structure that a learned potential relaxed."]}, "run_times": {"this_property": ["Our DFT code, r²SCAN single point with Bader charges (28 atoms, 180 k-points): 8 s on 16 vCPUs (AMD EPYC)."]}}